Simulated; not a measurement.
{"formula": "Cd4Al6O12Te", "space_group": "I-43m", "property": "orbital make-up of the electronic states", "method": {"name": "r²SCAN, with Löwdin's projections of the states", "program": "our DFT code", "known_error": "In our tests on 61 crystals, our DFT code and VASP agreed within 0.05 eV on a centre and 1 point on a share nine times in ten, but another choice of orbitals often changes a share by 10 to 60% of itself, and typically moves a centre by 0.1 eV, or by 0.3 for an early metal's d and 0.7 for a metal's p."}, "notes": ["Our DFT code projects the states on free atoms' orbitals, made orthogonal by Löwdin's method, and our own script averages over energy, so counts and shares are approximate.", "A shell's centre is the mean energy of the middle 80% of its filled states, over all its element's atoms, and its marks are the means around their 10% and 90% points. Its count includes its share of the bonds, so a formally empty shell has one too.", "What a shell has below the lowest energy that is counted, as in the 2s bands of N, O and F, is left out, so its count can be short.", "In our tests against measurement (in arXiv:1505.05245 and arXiv:2007.11150), r²SCAN put the d states of Zn and Cd 1.6 to 3.2 eV too high.", "Energies are from the valence-band top, and states are counted down to −12 eV, or −17 for Cd 4d and Te 5s. A shell may have gaps between its marks, so its centre is a mean and needn't be a level. Weight in a distant band can pull a mark far out, and the centre too.", "The shares of the highest filled and the lowest empty state are means over any states that are degenerate with them. Those within 0.3 eV can differ, since a flatter band nearby can outweigh that state.", "These states are calculated without spin–orbit coupling, which would split Te 5p.", "The remaining notes are on the crystal's structure and ground state.", "The gap in r²SCAN is typically 20 to 30% too narrow, by our tests.", "With spin–orbit coupling a gap in r²SCAN is usually too narrow, so it needn't be nearer the real one than the gap without."], "caution": "Some of these results are doubtful; see the notes after them.", "values": {"filled_shells": {"Cd 4d": {"electrons_per_atom": 9.9, "centre_eV": -6.37, "lower_mark_eV": -6.6, "upper_mark_eV": -5.0}, "Al 3p": {"electrons_per_atom": 0.7, "centre_eV": -3.08, "lower_mark_eV": -5.1, "upper_mark_eV": -1.4}, "O 2p": {"electrons_per_atom": 5.3, "centre_eV": -2.2, "lower_mark_eV": -4.8, "upper_mark_eV": -0.7}, "Te 5s": {"electrons_per_atom": 1.9, "centre_eV": -9.54, "lower_mark_eV": -9.7, "upper_mark_eV": -7.0}, "Te 5p": {"electrons_per_atom": 5.0, "centre_eV": -0.47, "lower_mark_eV": -3.0, "upper_mark_eV": 0.0}}, "shares_within_0.3_eV_of_the_valence_band_top_percent": {"Te 5p": 56, "O 2p": 33, "Cd 4d": 5, "the rest": 6}, "shares_within_0.3_eV_of_the_conduction_band_bottom_percent": {"O 2p": 6, "Te 5s": 5, "Al 3p": 2, "Te 5p": 1, "the rest": 86}, "shares_of_the_highest_filled_state_percent": {"Te 5p": 56, "O 2p": 34, "Cd 4d": 5, "the rest": 5}, "shares_of_the_lowest_empty_state_percent": {"Te 5s": 6, "O 2p": 4, "the rest": 91}}, "structure": {"cell": {"a": 8.977}, "sites": [["Cd", "8c", 0.1799, 0.1799, 0.1799], ["Al", "12d", 0.25, 0.5, 0], ["O", "24g", 0.1436, 0.1436, 0.4207], ["Te", "2a", 0, 0, 0]], "relaxed_in": "r²SCAN", "starting_structure": "a calculated one from the Materials Project"}, "ground_state": {"method": "r²SCAN", "program": "our DFT code", "energy_above_hull_meV_per_atom": 0, "magnetic_order": "none"}, "notes_on_the_results": {"notes": ["The rest of the states lies in shells that aren't named, such as most elements' outer s, or in no orbital, as between the atoms. At the conduction-band bottom it is so large that the named shells are a poor description. Most metals' empty p shells aren't projected on, so their neighbours' counts and shares take in part of that weight."]}, "run_times": {"this_property": ["Our DFT code, r²SCAN single point with density of states (23 atoms, 4×4×4 k-mesh, 9×9×9 k-mesh for the density of states): 26 s on 16 vCPUs (AMD EPYC)."]}}